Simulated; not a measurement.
{"formula": "YNiSn2", "space_group": "Immm", "property": "optical response and colour of a metal", "method": {"name": "r²SCAN", "program": "dft", "known_error": "In our tests on 21 metals, its reflectance near 633 nm missed the measured one by 4 percentage points in the median, but by 19 to 28 in copper, TiN and AuAl₂, and in an earlier test by 38 in VN."}, "notes": ["The spectrum is that of independent particles, without local fields or spin–orbit coupling. The free electrons' damping isn't calculated, but taken as 0.1 eV. The transitions between bands are smeared by 0.1 eV, and their lifetimes, which would smooth peaks and dips, are left out.", "A reflectance is a flat surface's at normal incidence, and the colour is that of its mirror reflection in daylight. They and ε are means over polarisations. The film is free-standing and has that mean ε, and the sunlight is AM1.5G. The sphere is far smaller than the wavelength, and a value for a range is a mean over photon energy. The dip is the lowest clear local minimum from 390 to 750 nm, and its place is only rough.", "The lowest plasmon is taken as the first energy at which ε₁ rises through zero with an ε₂ under 2, or under 5 if that zero is sharp. The strongest peak of energy loss can lie far higher. Over 8 eV ε₁ often grazes zero, so the plasmon can be many eV wide, and another zero could have counted. Its energy hasn't been tested against measurement."], "caution": "The crystal's structure or ground state is in some doubt; see the notes after the results.", "values": {"unscreened_plasma_energy_of_free_electrons_eV": 3.81, "least_unscreened_plasma_energy_over_polarisations_eV": 2.8, "polarisation_of_plasmon_and_onset": "along a", "lowest_plasmon_eV": 14.5, "interband_onset_eV": null, "reflectance_percent": {"450 nm": 49, "550 nm": 51, "633 nm": 53, "650 nm": 53}, "permittivity_at_633_nm": {"ε1": 3.7, "ε2": 23}, "dip_in_reflectance": {"wavelength_nm": 400, "reflectance_percent": 47}, "interband_ε2": {"0.5 eV": 37, "0.75 eV": 22, "1 eV": 24, "1.25 eV": 25, "1.5 eV": 21, "2 eV": 22, "3 eV": 15, "5 eV": 10}, "colour_CIELAB": {"L*": 77, "a*": 1, "b*": 2, "C*": 3}, "sunlight_absorbed_by_an_opaque_piece_percent": 46, "daylight_through_a_10_nm_film_percent": 23, "width_of_hyperbolic_range_eV": 0.0, "absorption_of_a_small_sphere_in_water_um2_per_um3": {"400 to 700 nm": 14, "700 to 1350 nm": 5.6}, "mean_interband_ε2_from_800_to_2500_nm": 24}, "structure": {"cell": {"a": 4.411, "b": 9.147, "c": 17.139}, "sites": [["Y", "4g", 0, 0.2363, 0], ["Y", "4i", 0, 0, 0.2045], ["Ni", "8l", 0, 0.2531, 0.3523], ["Sn", "4i", 0, 0, 0.4168], ["Sn", "4j", 0.5, 0, 0.0804], ["Sn", "8l", 0, 0.3362, 0.1972]], "relaxed_in": "r²SCAN", "starting_structure": "a calculated one from the Alexandria database"}, "ground_state": {"method": "r²SCAN", "program": "dft", "energy_above_hull_meV_per_atom": 32, "magnetic_order": "none"}, "notes_on_the_results": {"notes": ["The free electrons' plasma energy is 3.81 eV (4.2 along a, 2.8 along b and 4.2 along c). The plasmon is given for light polarised along a, where the crystal conducts best. That polarisation's ε₁ first rises through zero at 1.02 eV, but with an ε₂ of 17 that is too damped to count as a plasmon. The lowest zero that is sharp, or has little loss, is the plasmon at 14.50 eV.", "For light polarised along a, the ε₂ of the transitions between bands is already over 1 at 0.3 eV, the lowest energy that is looked at, so no onset is given. A clear window, in which it stays under 1 just above the plasmon, is looked for only where the plasmon lies under 5 eV.", "At 633 nm, depending on the polarisation, it reflects 51% along a, 54% along b and 56% along c, a contrast of 4 points by the unrounded values.", "The absorption of a small sphere of it in water has no strong, clear peak between 0.5 and 5 eV, but rises to 53 μm² per μm³ by 5 eV. The sphere's plasmon needs ε₁ near −3.5 and a small ε₂.", "From 0.62 eV to 1.52 eV, ε₁ is negative for one polarisation and positive for another, and that is the widest of several such stretches. But to count as hyperbolic it has to be larger in size than ε₂ in both, and no such range is 0.05 eV wide. Within that stretch it comes nearest at 0.78 eV, where ε is −12 + 20i along a, 14 + 23i along b and −14 + 35i along c.", "The remaining notes are on the crystal's structure and ground state.", "The crystal lies 32 meV per atom above another structure of this formula, one from the Materials Project in space group Pnma."]}, "run_times": {"this_property": ["r²SCAN single point with independent-particle optics (16 atoms, 192 k-points, 96-point k-mesh for the optics, 254 bands, k·p interpolation between the k-points): 94 s on 16 vCPUs (Intel Xeon)."]}}